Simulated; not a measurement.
{"material": "amorphous Hf₆₇Ba₁₈La₁₅ oxide", "family": "optical oxide films and glasses", "design": {"base": "Hf", "second": "La", "second_percent": 15, "third": "Ba", "third_percent": 18, "fourth": null, "fourth_percent": 0}, "nominal_atomic_percent": {"Ba": 6.56, "Hf": 24.41, "La": 5.46, "O": 63.57}, "method": "One cell of this glass, which learned potentials quenched from the melt and DFT then relaxed. One cell's values scatter about the glass's. Springs kept the hot anions from pairing. So fast a quench leaves more disorder than a real glass has, and the composition may really crystallise or unmix. VASP then calculated the cells in r²SCAN+rVV10 at one k-point, without spin. A cell counts as relaxed if no force is over 0.15 eV/Å. A learned potential proposes how the ions follow a strain or a field, and directions in which it slides are pinned. That can leave one cell's modulus a fifth too high. The moduli are Voigt's averages, an upper bound. Neighbours are counted within 1.32 times the cation's usual distance to its three nearest anions, and their means are over the cations. The mean bond length averages each kind of bond's median. The formation energy is from the elements' crystals and molecules, whose runs had their own cutoff and k-meshes, with no correction. The electrons' responses are plain r²SCAN's. The spectrum is of independent electrons on a finer mesh, with the empty bands raised by HSE06's shift. Tauc's line is fitted where α is 30,000 to 200,000 per cm, and no gap is given where it ends well below the cells' lowest transitions. The index is at 633 nm, from ε∞ in a finite field, with that spectrum's dispersion.", "check_against_measurements": {"summary": "Against measurements on dense films and bulk glasses of oxides and oxynitrides, this method's mean error, and its root-mean-square error in a change, were: density 1% low and 5% (45 cases); Young's modulus 18% low and 21% (29 cases); index 1% high and 3% (34 cases); dielectric constant κ 3% low and 37% (76 cases); Tauc gap 13% low and 23% (31 cases, and 1 with no value). Over amorphous materials of all sorts, they were 1% high and 2% for 50 bond lengths, and 1% high and 13% for 53 coordination numbers. No formation energy or thermal conductivity was compared.", "properties": {"density": {"bar": "met", "least_change_taken_as_resolved": "12%"}, "Young's modulus": {"bar": "missed, with an error in a change of 21% (23% among films), against a bar of 11% and 64% for predicting no change", "least_change_taken_as_resolved": "26%"}, "refractive index": {"bar": "missed, with an error in a change of 4.1% among films, against a bar of 3.5% and 19% for predicting no change", "least_change_taken_as_resolved": "7%"}, "dielectric constant κ": {"bar": "missed, with an error in a change of 37% (45% among films), against a bar of 15% and 90% for predicting no change", "least_change_taken_as_resolved": "57%"}, "Tauc gap": {"bar": "missed, with an error in a change of 23%, against a bar of 9% and 39% for predicting no change", "least_change_taken_as_resolved": "26%"}, "mean bond length": {"bar": "missed, with an error in a change of 2.7% among films, against a bar of 2% and 22% for predicting no change", "least_change_taken_as_resolved": "4%"}, "mean coordination number": {"bar": "missed, with an error in a change of 13% (15% among films), against a bar of 10% and 69% for predicting no change", "least_change_taken_as_resolved": "17%"}}}, "atoms_in_the_cell": {"Ba": 7, "Hf": 25, "La": 4, "O": 63}, "density_g_per_cm3": 7.875, "youngs_modulus_gpa": 84.471, "mean_coordination": 6.278, "mean_bond_length_angstrom": 2.287, "formation_energy_ev_per_atom": -3.661, "static_dielectric_constant": 16.832, "refractive_index": 1.987, "tauc_gap_ev": 5.456, "bulk_modulus_gpa": 79.083, "shear_modulus_gpa": 31.949, "electronic_dielectric_constant": 3.843, "hse06_gap_between_levels_at_gamma_ev": 5.022, "failures": [], "structure_from_the_learned_potential": {"cubic_cell_side_angstrom": 11.407, "positions_angstrom": {"Ba": [[11.088, 10.065, 0.894], [0.865, 1.427, 6.011], [8.407, 0.417, 3.865], [1.562, 7.178, 10.505], [10.225, 9.354, 8.322], [3.465, 3.563, 9.36], [1.604, 8.025, 3.916]], "Hf": [[1.033, 0.618, 9.57], [4.453, 11.097, 2.5], [11.152, 3.885, 8.834], [8.575, 7.849, 11.059], [5.828, 8.246, 9.062], [8.44, 6.144, 7.613], [2.356, 1.771, 1.179], [5.575, 0.408, 8.52], [6.892, 4.22, 4.893], [2.322, 9.608, 7.935], [3.388, 4.378, 4.84], [4.862, 1.672, 5.703], [4.406, 6.593, 7.073], [10.202, 5.396, 0.95], [4.693, 7.868, 0.923], [8.611, 1.862, 6.839], [4.296, 9.739, 5.395], [2.691, 5.28, 1.747], [8.015, 3.035, 9.885], [5.359, 7.02, 4.097], [10.164, 2.056, 0.895], [6.305, 5.577, 10.615], [3.658, 10.633, 10.831], [8.224, 7.702, 3.037], [0.797, 5.982, 7.088]], "La": [[7.413, 11.014, 0.237], [10.411, 4.515, 4.482], [7.641, 9.317, 6.28], [6.009, 2.831, 1.774]], "O": [[4.192, 8.598, 7.626], [7.226, 6.232, 4.224], [5.542, 11.113, 6.513], [4.647, 5.821, 0.437], [2.788, 7.385, 1.508], [0.534, 1.596, 1.819], [10.919, 0.873, 10.723], [2.61, 1.228, 10.66], [1.601, 10.03, 10.16], [6.6, 10.016, 8.812], [6.346, 7.724, 11.002], [10.332, 5.778, 8.252], [3.025, 2.596, 5.619], [6.163, 3.605, 10.874], [9.492, 2.765, 8.39], [7.515, 4.822, 9.04], [2.363, 9.949, 5.98], [1.904, 4.514, 3.5], [9.843, 2.23, 5.307], [6.356, 0.489, 2.266], [6.049, 8.853, 4.789], [9.442, 0.344, 1.662], [8.119, 5.817, 0.262], [3.606, 11.002, 8.74], [3.871, 9.339, 3.398], [4.697, 2.009, 7.663], [6.108, 7.622, 2.337], [6.39, 7.287, 7.207], [5.222, 5.376, 5.65], [9.756, 6.442, 2.676], [6.905, 2.242, 5.807], [2.907, 3.635, 0.656], [10.144, 3.707, 2.088], [0.253, 6.379, 5.257], [1.345, 5.101, 9.054], [4.913, 6.133, 9.039], [0.8, 5.522, 1.051], [10.448, 7.251, 11.278], [2.754, 11.052, 1.271], [4.202, 0.194, 4.482], [7.605, 3.501, 3.258], [3.777, 7.574, 5.32], [0.136, 4.07, 6.722], [7.946, 7.532, 9.152], [4.04, 8.641, 10.363], [9.161, 7.705, 6.67], [4.181, 5.601, 3.215], [10.103, 3.777, 10.75], [7.276, 1.582, 8.709], [5.082, 9.93, 0.899], [1.06, 2.35, 8.615], [2.777, 5.376, 6.627], [8.795, 9.16, 4.164], [8.314, 8.838, 1.4], [8.9, 11.343, 6.728], [5.093, 3.23, 4.308], [9.149, 9.749, 10.546], [5.308, 0.443, 10.549], [0.752, 10.998, 7.853], [1.249, 7.886, 7.925], [8.415, 4.637, 6.169], [3.982, 1.698, 2.277], [8.133, 2.002, 0.203]]}}, "structure_relaxed_by_dft": {"cubic_cell_side_angstrom": 11.379, "positions_angstrom": {"Ba": [[11.054, 10.01, 0.906], [0.841, 1.44, 6.0], [8.402, 0.429, 3.868], [1.567, 7.172, 10.48], [10.215, 9.286, 8.326], [3.452, 3.535, 9.348], [1.57, 8.039, 3.914]], "Hf": [[1.022, 0.61, 9.541], [4.46, 11.065, 2.489], [11.127, 3.884, 8.817], [8.536, 7.825, 11.04], [5.809, 8.224, 9.04], [8.396, 6.124, 7.591], [2.344, 1.759, 1.188], [5.556, 0.413, 8.496], [6.865, 4.206, 4.884], [2.315, 9.583, 7.903], [3.375, 4.365, 4.818], [4.846, 1.66, 5.669], [4.39, 6.57, 7.054], [10.176, 5.387, 0.933], [4.675, 7.87, 0.937], [8.577, 1.882, 6.833], [4.304, 9.706, 5.375], [2.688, 5.271, 1.73], [7.995, 3.038, 9.869], [5.346, 7.0, 4.083], [10.142, 2.052, 0.898], [6.266, 5.563, 10.598], [3.647, 10.614, 10.801], [8.206, 7.692, 3.051], [0.79, 5.962, 7.067]], "La": [[7.409, 10.996, 0.238], [10.378, 4.488, 4.441], [7.642, 9.307, 6.287], [6.002, 2.825, 1.767]], "O": [[4.191, 8.576, 7.605], [7.22, 6.212, 4.219], [5.52, 11.076, 6.492], [4.606, 5.809, 0.449], [2.77, 7.38, 1.516], [0.526, 1.58, 1.854], [10.886, 0.89, 10.702], [2.594, 1.213, 10.641], [1.593, 10.001, 10.126], [6.581, 9.998, 8.795], [6.323, 7.698, 10.984], [10.299, 5.766, 8.236], [3.014, 2.58, 5.588], [6.133, 3.592, 10.846], [9.471, 2.763, 8.385], [7.487, 4.822, 9.027], [2.36, 9.911, 5.946], [1.892, 4.487, 3.477], [9.813, 2.234, 5.288], [6.351, 0.484, 2.284], [6.063, 8.828, 4.783], [9.42, 0.332, 1.651], [8.1, 5.794, 0.26], [3.591, 10.977, 8.713], [3.921, 9.265, 3.359], [4.689, 2.015, 7.628], [6.109, 7.59, 2.326], [6.381, 7.244, 7.182], [5.203, 5.358, 5.63], [9.733, 6.438, 2.66], [6.879, 2.227, 5.775], [2.895, 3.613, 0.645], [10.145, 3.709, 2.086], [0.265, 6.359, 5.226], [1.353, 5.097, 9.031], [4.898, 6.128, 9.029], [0.801, 5.513, 1.028], [10.422, 7.238, 11.232], [2.744, 11.014, 1.278], [4.17, 0.176, 4.458], [7.613, 3.513, 3.248], [3.772, 7.558, 5.311], [0.128, 4.054, 6.71], [7.915, 7.524, 9.126], [4.023, 8.618, 10.341], [9.147, 7.672, 6.647], [4.174, 5.581, 3.202], [10.077, 3.776, 10.735], [7.251, 1.593, 8.684], [5.088, 9.915, 0.876], [1.06, 2.347, 8.599], [2.766, 5.363, 6.6], [8.813, 9.155, 4.163], [8.293, 8.823, 1.404], [8.884, 11.335, 6.718], [5.081, 3.223, 4.277], [9.116, 9.723, 10.524], [5.283, 0.472, 10.519], [0.744, 10.962, 7.822], [1.25, 7.858, 7.894], [8.379, 4.592, 6.182], [3.983, 1.685, 2.266], [8.108, 2.018, 0.226]]}}, "run_times": ["melt and quench on the learned potential PET-MAD-S 1.6 (with VASP's single points, to correct its pressure), 6 runs (99 to 104 atoms): 7,677 to 9,636 s each on 4 vCPUs (AMD EPYC).", "r²SCAN+rVV10 relaxation in VASP, 6 runs (99 to 104 atoms): 394 to 2,908 s each on 16 vCPUs (AMD EPYC, Intel Xeon).", "r²SCAN response to a field in VASP, 4 runs (99 to 104 atoms): 2,392 to 5,362 s each on 16 vCPUs (AMD EPYC).", "r²SCAN+rVV10 force constants in VASP, 4 runs (99 to 104 atoms): 999 to 1,308 s each on 16 vCPUs (AMD EPYC).", "r²SCAN+rVV10 elastic constants in VASP, 6 runs (99 to 104 atoms): 1,529 to 5,395 s each on 16 vCPUs (AMD EPYC).", "HSE06 levels in VASP, 4 runs (99 to 104 atoms): 325 to 736 s each on 16 vCPUs (AMD EPYC, Intel Xeon).", "r²SCAN optical spectrum in VASP, 4 runs (99 to 104 atoms): 1,117 to 2,286 s each on 16 vCPUs (AMD EPYC)."]}